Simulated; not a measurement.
{"formula": "La2CoB10", "space_group": "Pbam", "property": "plasma frequency and Fermi velocity", "method": {"name": "r²SCAN", "program": "The DFT code and BoltzTraP2 26.3.1", "known_error": "In our tests on 28 metals, its plasma frequencies missed the measured ones by 13% in the median and were mostly too high, most of all in the magnets Fe and FeSn, at 1.7 and 2.6 times the measured."}, "notes": ["BoltzTraP2 interpolated the bands from 138 irreducible k-points. The sums over the Fermi surface are at 300 K, without spin–orbit coupling. The plasma frequency is Drude's, unscreened. All electrons are taken to have one mean free path λ, which isn't calculated. Correlations that make electrons heavier are left out."], "structure": {"cell": {"a": 5.671, "b": 11.288, "c": 4.225}, "sites": [["La", "4g", 0.2002, 0.3659, 0], ["Co", "2b", 0, 0, 0.5], ["B", "4h", 0.035, 0.1867, 0.5], ["B", "4h", 0.1288, 0.541, 0.5], ["B", "4h", 0.157, 0.6969, 0.5], ["B", "8i", 0.1996, 0.1121, 0.2029]], "relaxed_in": "r²SCAN", "starting_structure": "a calculated one from the Alexandria database"}, "values": {"plasma_frequency_eV": 2.93, "rms_fermi_velocity_1e5_m_per_s": 4.06, "resistivity_times_mean_free_path_1e-16_ohm_m2": 24.5, "lowest_plasma_frequency_eV": 2.57, "highest_plasma_frequency_eV": 3.52, "resistivity_times_mean_free_path_along_best_axis_1e-16_ohm_m2": 17.7, "resistivity_times_mean_free_path_along_worst_axis_1e-16_ohm_m2": 33.2}, "ground_state": {"method": "r²SCAN", "program": "dft", "energy_above_hull_meV_per_atom": 0, "magnetic_order": "none"}, "notes_on_the_results": {"notes": ["The plasma frequency is 3.52 eV along c, 2.60 along a and 2.57 along b, with a root mean square of 2.93. On their own k-mesh, these sums have 0.21 states per eV and atom at the Fermi level.", "The resistivity times λ is 17.7 × 10⁻¹⁶ Ω m² along c, 28.1 along a and 33.2 along b, with a harmonic mean of 24.5."]}, "run_times": {"this_property": ["r²SCAN single point with band energies, 3 runs (26 atoms, 180 k-points): from 12 s (bands at 64 k-points) to 38 s (bands at 320 k-points) on 16 vCPUs (AMD EPYC), summing to 76 s.", "BoltzTraP2, band interpolation and Boltzmann transport, 2 runs (26 atoms, 7 bands): 2 s (138 irreducible k-points) and 3 s (64 irreducible k-points) on 4 vCPUs (AMD EPYC).", "Together these used 21 vCPU-minutes."]}}